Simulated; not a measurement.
{"formula": "Na2GaBSe4", "space_group": "I-4", "property": "Bader charges", "method": {"name": "r²SCAN, with Bader's analysis of the density", "program": "our DFT code", "known_error": "In our tests on over 100 crystals, our DFT code's and VASP's mean charges of an element differed by 0.01 e in the median, and by about 0.3 e at most, in perchlorates, where our DFT code's match a calculation with all the electrons."}, "notes": ["A Bader charge is not an oxidation state: in a salt it's usually smaller, and in an alloy it also counts how the atoms share the space.", "Our own script averages the atoms' charges, and gives any maximum of the density on a bond between two like atoms of a non-metal or metalloid to those atoms.", "The remaining notes are on the crystal's structure and ground state.", "The gap in r²SCAN is typically 20 to 30% too narrow, by our tests."], "values": {"mean_charges_e": {"Na": 0.86, "Ga": 1.05, "B": 0.87, "Se": -0.91}, "mean_basin_volumes_Å3": {"Na": 10.4, "Ga": 14.7, "B": 6.9, "Se": 35.6}}, "structure": {"cell": {"a": 6.465, "c": 8.833}, "sites": [["Na", "2a", 0, 0, 0], ["Na", "2c", 0, 0.5, 0.25], ["Ga", "2b", 0, 0, 0.5], ["B", "2d", 0, 0.5, 0.75], ["Se", "8g", 0.1695, 0.2805, 0.6312]], "relaxed_in": "r²SCAN", "starting_structure": "a calculated one from the Alexandria database"}, "ground_state": {"method": "r²SCAN", "program": "our DFT code", "energy_above_hull_meV_per_atom": 39, "magnetic_order": "none"}, "run_times": {"this_property": ["Our DFT code, r²SCAN single point with Bader charges (8 atoms, 192 k-points): 13 s on 4 vCPUs (Intel Xeon)."]}}